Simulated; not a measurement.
{"title": "Selective deposition: HfCl₄ [hafnium tetrachloride] on a layer of the inhibitor SiPh(OMe)₃ [trimethoxy(phenyl)silane] on amorphous SiO₂ with 4.1 OH per nm²", "layer": {"each_molecule_binds_by": "SiPh(OMe)₃ + H* → SiC₈H₁₁O₂* + CH₄O", "molecules_in_the_full_cell": 3, "molecules_per_nm2": 2.1, "note": "The layer is taken as given here, whether or not it would form and last at a process's temperature."}, "notation": "A star marks what is bound to the surface, and an inhibitor's group is written as its formula in square brackets.", "series": [{"series": "Selective deposition: HfCl₄ [hafnium tetrachloride] on a layer of SiPh(OMe)₃ [trimethoxy(phenyl)silane] on each surface", "what_changes": "the surface"}, {"series": "Selective deposition: each precursor on a layer of SiPh(OMe)₃ [trimethoxy(phenyl)silane] on amorphous SiO₂ with 4.1 OH per nm²", "what_changes": "the precursor"}, {"series": "Selective deposition: HfCl₄ [hafnium tetrachloride] on a layer of each inhibitor on amorphous SiO₂ with 4.1 OH per nm²", "what_changes": "the inhibitor"}], "method": {"slab": "The slab was cut from a glass that the learned potential PET-MAD-S 1.6 quenched from the melt, and that r²SCAN+rVV10 relaxed to zero stress. Its lower part is held, and the cut bonds there are capped with H or OH. That potential chose which silanols to condense, and annealed the top, and r²SCAN+rVV10 then chose among several forms. Learned potentials proposed the layer's packing. For this record DFT relaxed all but the 34 held atoms of the slab's 164 (Si₃₂C₂₄H₄₂O₆₆), in a periodic cell of 12.05 by 12.04 Å at 91° (1.45 nm²) that is 30 Å high. Those atoms and that height are the full layer's.", "dft": "Plane-wave PAW DFT, with a cutoff of 540 eV (around which the plane waves fade out), the Γ point alone, Gaussian smearing of 0.01 eV and a dipole correction. Each gas is one molecule in a box, at the same cutoff. Structures were converged on r²SCAN+rVV10's own forces, to 0.05 eV/Å, or at worst 0.1, unless a doubt says otherwise, by our optimiser, in which a learned potential only chooses the next point. Each energy is then a single point with a search for lower electronic states, magnetic ones included. The values in HSE06-D3(BJ), optB88-vdW, rev-vdW-DF2 and ωB97M-V are such single points on r²SCAN+rVV10's structures, and not those methods' own minima or saddles.", "search": "The structures were proposed by the potential PET-MAD (PET-MAD-S 1.6, learned from r²SCAN without spin), with D3(BJ) added. For binding, the whole precursor was dropped on the layer from up to 32 starts, and the lowest were briefly annealed with the layer. A reaction's own start counts as bound too, unless the potential's way in to it has a hump that would hinder it. A lower start behind such a hump is noted, or listed as a reaction if it binds by over 1.8 eV. Each search's energies count from the lowest, in DFT, of a few forms of the layer alone, among them any lower one that it had itself made. These reactions were searched, unless a note says otherwise: the sort that is fastest on the clean face and up to two others, at the roomiest places that the layer leaves, and the likeliest of a few sorts of attack on the inhibitor. For each, the precursor was lowered into the layer from up to 32 starts, held with its bonds half made, and annealed. The lowest structures were climbed to saddles, or scanned along those bonds. Where the top was low, the precursor was also drawn back out by stages, to look for a higher point on its way in. DFT then converged the best path's top and its products, but didn't follow the path between them. A saddle has a negative curvature in DFT along the reacting bonds, and may have soft unstable motions besides. Where none was reached, the top is a structure that springs held, without the springs' energy, which can lie above or below the true saddle. Where the way in has a top too, the values are for the one whose free energy at 500 K is estimated to be higher, and each rate takes whichever is higher by its own method and temperature. A second learned potential also annealed some of the best structures, and its structure is used where DFT found that clearly lower. A lower pose or path, or another reaction altogether, may exist.", "states": "All of these are r²SCAN+rVV10's, unless a key names another method. An atom's number is its place in the cell, and a bonded neighbour is any atom within about 1.3 times the sum of the covalent radii, which at a saddle can be a mere contact. Energies count from the surface before the step, with any arriving gas far away. A slab's gap and edges are those of the whole thin slab at its k-points, surface states and underside included, so they aren't the material's own. The dipole is the whole cell's, and is positive where its positive end is on top. The room above a site is the mean distance to the inhibitors' nearest heavy atom from points 1.5, 3 and 4.5 Å above it, each counted up to 6 Å. Positions are those of the precursor and the atoms that hold it, with the vacuum along +z.", "rates": "Rates are by transition-state theory, from each named method's energies on r²SCAN+rVV10's structures, with a value for each temperature. The spread is the range of the methods' logarithms. rev-vdW-DF2 and optB88-vdW are close kin, so their agreement shows little. Gases are ideal, with their translation, rigid rotation, symmetry number and spin. Calculated vibrations are r²SCAN+rVV10's harmonic ones, of the whole molecule and of the surface's light atoms that it engages. A small imaginary one counts as real, and any under 50 cm⁻¹ is raised to that. Vibrations from the clean face are r²SCAN+rVV10's harmonic ones for the same sort of state without the inhibitor, so they leave out any entropy that crowding takes. Estimated vibrations come from a rule of ours, which turns a gas's rigid motions into soft vibrations and is fitted to calculated ones, so their prefactors are only typical ones. On 919 calculated states, most of them outside that fit, it misses the free energy's thermal part by 12% on average (about 13-fold in a rate at 280 °C), and by far more with bulky ligands, so it's shifted to match a like calculated state where there is one. Every site is taken to cover 0.2 nm², to match the calculated one, to ignore its neighbours and to trap each molecule that strikes it while it's empty. Desorption follows from that by detailed balance. “At once” marks a constant over kT/h, about 10¹³ s⁻¹, where this theory fails and no spread is given. A reaction's rate is how fast an unreacted site is converted for good, if that were its only reaction. A product can fall back until its by-product leaves, or until a further step uses it up, which is assumed to take a second. Only the time that a site spends unreacted is counted, so a rate can exceed that step's. The rate includes the wait for a molecule, so it can't exceed the collisions, and methods that all reach that limit may still differ on the barrier. Tunnelling, other conformers and a weakly bound molecule's free gliding are left out, so the spread isn't the whole error. These are single steps on an ideal face, and not rates of growth."}, "known_errors": ["This method's transition states missed our check against measurements: r²SCAN+rVV10 put 18 of 19, mostly of small molecules on silicon and metals, lower against the gas than experiments do, and was off by 0.38 eV on average (76% of their mean size, or 3.7 decades in a rate at 250 °C), and rev-vdW-DF2 by 0.30 eV (59%). A second check judged r²SCAN+rVV10's mean errors by pass marks that we fixed beforehand. Its measurements are mostly of small molecules, and its desorptions mostly of weakly bound ones, near 200 K. The 55 free-energy barriers to desorption from metals were 22% off, mostly too high, which passes, but is no better than guessing one value for all (rev-vdW-DF2 was 30% off, mostly too low, and misses). Without Au and Ag r²SCAN+rVV10's error is 32%, which would miss. The 31 on bare oxides and graphite were 18% off, which passes (rev-vdW-DF2 was 29% off, and misses). The 20 prefactors of desorption were 1.5 decades off, mostly too high, which only just passes, but is no better than guessing one value for all. The 16 free-energy barriers to a first reaction on metals were 26% off, mostly too low, which misses (rev-vdW-DF2 was 26% off, mostly too low, and misses). The 14 free-energy barriers to a layer's decomposition on metals were 51% off, mostly too high, which misses, and is no better than guessing one value for all (rev-vdW-DF2 was 50% off, and misses). The worst was four times too high, in a perfect layer that left its fragments no free site, and 3 more layers gave no value. The 10 chances that a precursor reacts at a collision were 4.2 decades off, too high in 8, which misses, and is no better than guessing one value for all (rev-vdW-DF2 was 4.0 decades off, too high in 8, and misses). About half of those references are our estimates from the dose that saturates a face, whereas the calculation is for its best site. The 12 chances that H₂ or CH₄ reacts at a collision with a metal were 1.6 decades off, too high in 12, which passes (rev-vdW-DF2 was 1.0 decades off, too high in 10, and passes). The 43 full layers' densities were 27% off, which misses. On metals the outcome was right for 42 of 43 molecules that react on heating, and 18 of 27 that leave whole, which misses. Another 5 of its slowest cases hadn't ended. No rate was checked for a precursor of Mo, Ru or Hf, on a native oxide, or for any precursor on a layer.", "The layer is one packing in a small periodic cell, on an ideal slab, and a missing molecule repeats in every cell. A real layer has a range of gaps, and boundaries and dirt, and can spread aside to make room. A co-reactant can also change it, as by hydrolysing a silane's remaining ligands. So these numbers don't say whether a real film grows. No barrier in a layer has been checked against a measurement.", "Forty cases on layers were searched again, from another seed and with twice the effort. In r²SCAN+rVV10, 76 bound states moved by 0.06 eV on average (5% of the binding), and three were lower by 0.2 to 0.9 eV. 126 reactions' tops moved by 0.15 eV (13% of their mean distance from the gas's level): 12 were lower by 0.2 to 1.3 eV, and 14 higher by 0.2 to 1.0. So the fastest rate at 250 °C moved over a hundredfold on 17 of 75 faces. Both searches share their potentials and their rules for sites, and can miss the same path.", "Outside the rates, energies are electronic ones, extrapolated to no smearing, with no zero-point, thermal or entropy terms and no spin–orbit coupling. They hold for this slab and coverage, and the slab's size wasn't varied for this case.", "These are calculated steps on ideal slabs, and no forecast of whether or where a film grows, even where the methods agree. A rule that we built on such steps called 22 of 50 published cases of selective deposition rightly (44%), where always saying “no selectivity” gets 25.", "The SiO₂ slab isn't in its lowest form. The values here count from the slab as it was prepared, unless they say otherwise."], "doubts": ["This is one patch of 1.5 nm² of one glass, whose sites differ from each other and from other patches'. It has strained small rings, and hollows about 5 Å deep."], "on_the_full_layer": {"the_layer_alone": {"room_above_the_roomiest_site_Å": 2.7, "gap_eV": {"r²SCAN+rVV10": 4.95, "HSE06-D3(BJ)": 5.72}, "band_edges_from_the_vacuum_eV": {"r²SCAN+rVV10": {"highest_filled": -6.31, "lowest_empty": -1.36}, "HSE06-D3(BJ)": {"highest_filled": -6.73, "lowest_empty": -1.01}}, "dipole_e_Å": 0.03}, "binding": {"value": {"quantity": "adsorption energy of the whole precursor, which is negative where it binds", "eV": {"r²SCAN+rVV10": -1.46, "HSE06-D3(BJ)": -1.41, "optB88-vdW": -1.38, "rev-vdW-DF2": -1.06, "ωB97M-V": -1.64}, "agreement": "The slab's 5 methods with dispersion agree on the sign, and span 0.58 eV, or 40% of r²SCAN+rVV10's value."}, "held_by": "bonding of its Hf to the face's O, bonding of its Hf to an inhibitor's O and hydrogen bonding of its Cl to the face's H", "shortest_distances_Å": {"its Cl to the face's H": 2.58, "its Hf to an inhibitor's O": 2.29, "its Hf to the face's O": 2.25}, "height_of_its_Hf_above_the_undisturbed_layer's_highest_heavy_atom_Å": -2.7, "bader_charge_of_the_bound_molecule_e": -0.08}, "reactions": [{"sort": "exchange of its Cl with the face's O–H", "equation": "O–H* + HfCl₄ → O–HfCl₃* + HCl", "outcome": "DFT converged a saddle, which in the learned potential leads from the whole precursor to the products. On the way in between the inhibitors, the potential found no hump that lay above both its own top of the reaction and a level 1.1 eV under the gas.", "values": [{"quantity": "energy of the saddle, from the layer and the gas apart", "eV": {"r²SCAN+rVV10": -0.76, "HSE06-D3(BJ)": -0.68, "optB88-vdW": -0.73, "rev-vdW-DF2": -0.44, "ωB97M-V": -0.78}, "agreement": "The slab's 5 methods with dispersion agree on the sign, and span 0.34 eV, or 45% of r²SCAN+rVV10's value."}, {"quantity": "barrier, from the bound precursor to the saddle", "eV": {"r²SCAN+rVV10": 0.7, "HSE06-D3(BJ)": 0.73, "optB88-vdW": 0.65, "rev-vdW-DF2": 0.61, "ωB97M-V": 0.86}, "agreement": "The slab's 5 methods with dispersion span 0.25 eV, or 36% of r²SCAN+rVV10's value."}, {"quantity": "that top less the same reaction's on the clean face, each from its own reactants apart, in its own cell and at its own best site, which needn't be the same one", "eV": {"r²SCAN+rVV10": -0.03, "HSE06-D3(BJ)": 0.06, "optB88-vdW": -0.04, "rev-vdW-DF2": 0.02, "ωB97M-V": -0.07}, "agreement": "The slab's 5 methods with dispersion disagree on the sign, and span 0.13 eV."}, {"quantity": "reaction energy with all the products on the surface, from the layer and the gas apart", "eV": {"r²SCAN+rVV10": -0.96, "HSE06-D3(BJ)": -0.86, "optB88-vdW": -0.96, "rev-vdW-DF2": -0.62, "ωB97M-V": -1.13}, "agreement": "The slab's 5 methods with dispersion agree on the sign, and span 0.51 eV, or 53% of r²SCAN+rVV10's value."}, {"quantity": "reaction energy with its last product in the gas, from the layer and the gas apart", "eV": {"r²SCAN+rVV10": -0.59, "HSE06-D3(BJ)": -0.6, "optB88-vdW": -0.62, "rev-vdW-DF2": -0.36, "ωB97M-V": -0.77}, "agreement": "The slab's 5 methods with dispersion agree on the sign, and span 0.41 eV, or 69% of r²SCAN+rVV10's value."}], "states": [{"state": "the reaction's top", "energy_eV": -0.76, "lengths_Å": {"H95–Cl166": 1.42, "Hf165–O96": 2.03, "O94–H95": 1.45, "H97–O94": 1.01, "Hf165–Cl166": 2.71, "O96–H97": 1.53}, "height_of_its_Hf_above_the_undisturbed_layer's_highest_heavy_atom_Å": -2.9, "bonded_neighbours_Å": {"O94": "H97 1.01, Si72 1.65", "H95": "Cl166 1.42", "O96": "Si74 1.61, Hf165 2.03", "H97": "O94 1.01", "Hf165": "O96 2.03, O117 2.30, Cl167 2.34, Cl169 2.35, Cl168 2.40, Cl166 2.71", "Cl166": "H95 1.42, Hf165 2.71"}, "bader_charges_e": {"O94": -1.43, "H95": 0.48, "O96": -1.52, "H97": 0.64, "Hf165": 2.56, "Cl166": -0.51}, "gap_eV": {"r²SCAN+rVV10": 4.12, "HSE06-D3(BJ)": 4.92}, "dipole_e_Å": -0.37}, {"state": "the products on the surface", "energy_eV": -0.96, "lengths_Å": {"H95–Cl166": 1.33, "Hf165–O96": 1.97, "O94–H95": 1.74, "H97–O94": 0.96, "Hf165–Cl166": 2.76, "O96–H97": 3.56}, "height_of_its_Hf_above_the_undisturbed_layer's_highest_heavy_atom_Å": -2.9, "bonded_neighbours_Å": {"O94": "H97 0.96, Si72 1.64", "H95": "Cl166 1.33", "O96": "Si74 1.59, Hf165 1.97", "H97": "O94 0.96", "Hf165": "O96 1.97, O117 2.28, Cl167 2.35, Cl169 2.35, Cl168 2.42, Cl166 2.76", "Cl166": "H95 1.33, Hf165 2.76"}, "bader_charges_e": {"O94": -1.44, "H95": 0.41, "O96": -1.5, "H97": 0.63, "Hf165": 2.56, "Cl166": -0.4}, "gap_eV": {"r²SCAN+rVV10": 4.31, "HSE06-D3(BJ)": 5.13}, "dipole_e_Å": -0.49}, {"state": "the surface without what leaves", "energy_eV": -0.59, "lengths_Å": {"Hf165–O96": 1.91, "H97–O94": 0.97, "O96–H97": 3.19}, "height_of_its_Hf_above_the_undisturbed_layer's_highest_heavy_atom_Å": -3.0, "bonded_neighbours_Å": {"O94": "H97 0.97, Si72 1.62", "O96": "Si74 1.61, Hf165 1.91", "H97": "O94 0.97", "Hf165": "O96 1.91, O117 2.28, Cl167 2.34, Cl169 2.37, Cl168 2.37"}, "bader_charges_e": {"O94": -1.45, "O96": -1.46, "H97": 0.63, "Hf165": 2.54}, "gap_eV": {"r²SCAN+rVV10": 4.33, "HSE06-D3(BJ)": 5.12}, "dipole_e_Å": -0.06}], "positions_Å": {"the reaction's top": "Si72 8.53 5.89 14.62; Si74 7.26 1.91 14.78; O94 9.09 4.39 15.01; H95 9.40 4.41 16.42; O96 7.18 3.02 15.95; H97 8.30 3.83 15.29; O117 5.96 5.14 17.64; Hf165 6.86 3.04 17.95; Cl166 9.21 4.38 17.83; Cl167 7.88 0.94 18.09; Cl168 7.16 3.62 20.26; Cl169 4.66 2.20 17.94"}}, {"sort": "an attack across the Si–O bond that anchors the inhibitor", "equation": "O–[C₈H₁₁O₂Si]* + HfCl₄ → O–HfCl₃* + [C₈H₁₁O₂Si]Cl", "outcome": "DFT converged a saddle, which in the learned potential leads from the whole precursor to the products. On the way in between the inhibitors, the potential found no hump that lay above both its own top of the reaction and a level 1.1 eV under the gas.", "values": [{"quantity": "energy of the saddle, from the layer and the gas apart", "eV": {"r²SCAN+rVV10": 1.07, "HSE06-D3(BJ)": 1.2, "optB88-vdW": 1.1, "rev-vdW-DF2": 1.37, "ωB97M-V": 0.89}, "agreement": "The slab's 5 methods with dispersion agree on the sign, and span 0.48 eV, or 45% of r²SCAN+rVV10's value."}, {"quantity": "barrier, from the bound precursor to the saddle", "eV": {"r²SCAN+rVV10": 2.53, "HSE06-D3(BJ)": 2.6, "optB88-vdW": 2.48, "rev-vdW-DF2": 2.43, "ωB97M-V": 2.54}, "agreement": "The slab's 5 methods with dispersion span 0.17 eV, or 7% of r²SCAN+rVV10's value."}, {"quantity": "reaction energy with all the products on the surface, from the layer and the gas apart", "eV": {"r²SCAN+rVV10": 0.18, "HSE06-D3(BJ)": 0.12, "optB88-vdW": 0.14, "rev-vdW-DF2": 0.37, "ωB97M-V": 0.07}, "agreement": "The slab's 5 methods with dispersion agree on the sign, and span 0.30 eV, or 167% of r²SCAN+rVV10's value."}, {"quantity": "reaction energy with its last product in the gas, from the layer and the gas apart", "eV": {"r²SCAN+rVV10": 0.8, "HSE06-D3(BJ)": 0.8, "optB88-vdW": 1.1, "rev-vdW-DF2": 0.88, "ωB97M-V": 0.83}, "agreement": "The slab's 5 methods with dispersion agree on the sign, and span 0.30 eV, or 38% of r²SCAN+rVV10's value."}], "states": [{"state": "the reaction's top", "energy_eV": 1.07, "lengths_Å": {"Si99–Cl166": 2.26, "Hf165–O93": 2.12, "Si99–O93": 2.1, "Hf165–Cl166": 2.67}, "height_of_its_Hf_above_the_undisturbed_layer's_highest_heavy_atom_Å": -3.1, "bonded_neighbours_Å": {"O93": "Si72 1.64, Si99 2.10, Hf165 2.12", "Si99": "O117 1.64, O112 1.64, O93 2.10, C105 1.87, Cl166 2.26", "Hf165": "O93 2.12, Cl169 2.32, Cl167 2.33, Cl168 2.34, Cl166 2.67, C104 2.74", "Cl166": "Si99 2.26, Hf165 2.67"}, "bader_charges_e": {"O93": -1.57, "Si99": 3.14, "Hf165": 2.48, "Cl166": -0.73}, "gap_eV": {"r²SCAN+rVV10": 3.58, "HSE06-D3(BJ)": 4.34}, "dipole_e_Å": -0.46}, {"state": "the products on the surface", "energy_eV": 0.18, "lengths_Å": {"Si99–Cl166": 2.08, "Hf165–O93": 1.96, "Si99–O93": 5.49, "Hf165–Cl166": 5.84}, "height_of_its_Hf_above_the_undisturbed_layer's_highest_heavy_atom_Å": -4.1, "bonded_neighbours_Å": {"O93": "Si72 1.61, Hf165 1.96", "Si99": "O117 1.62, O112 1.63, C105 1.84, Cl166 2.08", "Hf165": "O93 1.96, O90 2.38, Cl167 2.30, Cl169 2.33, Cl168 2.36", "Cl166": "Si99 2.08"}, "bader_charges_e": {"O93": -1.5, "Si99": 3.16, "Hf165": 2.52, "Cl166": -0.79}, "gap_eV": {"r²SCAN+rVV10": 3.83, "HSE06-D3(BJ)": 4.61}, "dipole_e_Å": -0.66}, {"state": "the surface without what leaves", "energy_eV": 0.8, "lengths_Å": {"Hf165–O93": 1.95}, "height_of_its_Hf_above_the_undisturbed_layer's_highest_heavy_atom_Å": -4.2, "bonded_neighbours_Å": {"O93": "Si72 1.60, Hf165 1.95", "Hf165": "O93 1.95, O90 2.32, Cl167 2.30, Cl169 2.34, Cl168 2.37"}, "bader_charges_e": {"O93": -1.5, "Hf165": 2.53}, "gap_eV": {"r²SCAN+rVV10": 4.05, "HSE06-D3(BJ)": 4.84}, "dipole_e_Å": -0.75}]}], "rates": {"celsius": [150, 250, 350], "gas_pressure_Pa": 10, "log10_collisions_with_a_site_per_second": [4.2, 4.1, 4.1], "the_whole_molecule": {"vibrations": "estimated", "entropy_of_adsorption_J_per_mol_K_at_250_C_and_1_bar": -208, "desorption": {"log10_prefactor_per_second_at_250_C": 18.8, "arrhenius_activation_energy_eV_at_250_C": {"r²SCAN+rVV10": 1.47, "rev-vdW-DF2": 1.06, "optB88-vdW": 1.38, "HSE06-D3(BJ)": 1.41, "ωB97M-V": 1.65}, "log10_rate_constant_per_second": {"r²SCAN+rVV10": [1.3, 4.6, 6.9], "rev-vdW-DF2": [6.1, 8.5, 10.2], "optB88-vdW": [2.3, 5.4, 7.6], "HSE06-D3(BJ)": [1.9, 5.2, 7.3], "ωB97M-V": [-0.9, 2.9, 5.4], "spread": [7.0, 5.6, 4.8]}}, "log10_share_of_sites_taken_if_it_did_not_react": {"r²SCAN+rVV10": [0.0, -0.6, -2.8], "rev-vdW-DF2": [-1.9, -4.4, -6.1], "optB88-vdW": [0.0, -1.3, -3.5], "HSE06-D3(BJ)": [0.0, -1.1, -3.3], "ωB97M-V": [0.0, 0.0, -1.4], "spread": [1.9, 4.4, 4.7]}}, "reactions": [{"equation": "O–H* + HfCl₄ → O–HfCl₃* + HCl", "vibrations": "calculated and from the clean face and estimated", "over_its_transition_state_from_the_bound_molecule": {"log10_prefactor_per_second_at_250_C": 13.1, "arrhenius_activation_energy_eV_at_250_C": {"r²SCAN+rVV10": 0.69, "rev-vdW-DF2": 0.61, "optB88-vdW": 0.64, "HSE06-D3(BJ)": 0.72, "ωB97M-V": 0.85}, "log10_rate_constant_per_second": {"r²SCAN+rVV10": [4.9, 6.4, 7.5], "rev-vdW-DF2": [5.9, 7.3, 8.2], "optB88-vdW": [5.5, 7.0, 8.0], "HSE06-D3(BJ)": [4.5, 6.2, 7.3], "ωB97M-V": [3.0, 4.9, 6.2], "spread": [2.9, 2.4, 2.0]}}, "log10_reverse_rate_constant_per_second": {"r²SCAN+rVV10": [10.0, 10.4, 10.6], "rev-vdW-DF2": [10.2, 10.5, 10.7], "optB88-vdW": [9.6, 10.0, 10.3], "HSE06-D3(BJ)": [10.2, 10.5, 10.7], "ωB97M-V": [8.2, 8.9, 9.3], "spread": [2.0, 1.6, 1.4]}, "desorption_of_its_by_product": {"log10_prefactor_per_second_at_250_C": 15.6, "arrhenius_activation_energy_eV_at_250_C": {"r²SCAN+rVV10": 0.29, "optB88-vdW": 0.27, "ωB97M-V": 0.29}, "log10_rate_constant_per_second": {"r²SCAN+rVV10": [12.1, 12.8, "at once"], "rev-vdW-DF2": ["at once", "at once", "at once"], "optB88-vdW": [12.4, 13.0, "at once"], "HSE06-D3(BJ)": ["at once", "at once", "at once"], "ωB97M-V": [12.2, 12.9, "at once"]}}, "log10_chance_that_a_colliding_molecule_reacts_before_it_leaves": {"r²SCAN+rVV10": [0.0, 0.0, -0.1], "rev-vdW-DF2": [-0.4, -1.3, -1.9], "optB88-vdW": [0.0, 0.0, -0.1], "HSE06-D3(BJ)": [0.0, 0.0, -0.3], "ωB97M-V": [0.0, 0.0, -0.1], "spread": [0.4, 1.3, 1.8]}, "log10_rate_per_site_per_second_if_it_were_the_only_reaction": {"r²SCAN+rVV10": [4.1, 4.1, 4.0], "rev-vdW-DF2": [3.7, 2.8, 2.1], "optB88-vdW": [4.1, 4.1, 3.9], "HSE06-D3(BJ)": [4.0, 4.1, 3.7], "ωB97M-V": [2.9, 4.0, 4.0], "spread": [1.2, 1.3, 1.9]}}, {"equation": "O–[C₈H₁₁O₂Si]* + HfCl₄ → O–HfCl₃* + [C₈H₁₁O₂Si]Cl, where the inhibitor's group is in square brackets", "vibrations": "estimated", "over_its_transition_state_from_the_bound_molecule": {"log10_prefactor_per_second_at_250_C": 13.1, "log10_rate_constant_per_second": {"r²SCAN+rVV10": [-17.6, -11.7, -7.7], "rev-vdW-DF2": [-16.3, -10.7, -6.9], "optB88-vdW": [-17.0, -11.3, -7.3], "HSE06-D3(BJ)": [-18.4, -12.4, -8.3], "ωB97M-V": [-17.6, -11.8, -7.8], "spread": [2.1, 1.7, 1.4]}}, "log10_rate_per_site_per_second_if_it_were_the_only_reaction": {"r²SCAN+rVV10": [-17.6, -12.4, -10.6], "rev-vdW-DF2": [-18.3, -15.1, -13.0], "optB88-vdW": [-17.0, -12.6, -10.8], "HSE06-D3(BJ)": [-18.4, -13.5, -11.6], "ωB97M-V": [-17.6, -11.8, -9.1], "spread": [1.4, 3.3, 3.9]}}]}}, "on_the_layer_with_one_molecule_missing": {"the_layer_alone": {"room_above_the_roomiest_site_Å": 4.5, "gap_eV": {"r²SCAN+rVV10": 4.47, "HSE06-D3(BJ)": 5.21}, "band_edges_from_the_vacuum_eV": {"r²SCAN+rVV10": {"highest_filled": -6.07, "lowest_empty": -1.6}, "HSE06-D3(BJ)": {"highest_filled": -6.48, "lowest_empty": -1.27}}, "dipole_e_Å": 0.29}, "binding": {"value": {"quantity": "adsorption energy of the whole precursor, which is negative where it binds", "eV": {"r²SCAN+rVV10": -1.35, "HSE06-D3(BJ)": -1.5, "optB88-vdW": -1.46, "rev-vdW-DF2": -1.14, "ωB97M-V": -1.45}, "agreement": "The slab's 5 methods with dispersion agree on the sign, and span 0.36 eV, or 27% of r²SCAN+rVV10's value."}, "held_by": "bonding of its Hf to the face's O", "shortest_distances_Å": {"its Hf to the face's O": 2.26}, "height_of_its_Hf_above_the_undisturbed_layer's_highest_heavy_atom_Å": -3.0, "bader_charge_of_the_bound_molecule_e": -0.04, "notes_on_the_results": {"doubts": ["The search met a form of the layer that lies 0.41 eV below the one that it was given, and its energies count from that."]}}, "reactions": [{"sort": "exchange of its Cl with the face's O–H", "equation": "O–H* + HfCl₄ → O–HfCl₃* + HCl", "outcome": "DFT converged a saddle, which in the learned potential leads from the whole precursor to the products. On the way in between the inhibitors, the potential found no hump that lay above both its own top of the reaction and a level 1.1 eV under the gas.", "values": [{"quantity": "energy of the saddle, from the layer and the gas apart", "eV": {"r²SCAN+rVV10": -0.75, "HSE06-D3(BJ)": -0.69, "optB88-vdW": -0.78, "rev-vdW-DF2": -0.51, "ωB97M-V": -0.85}, "agreement": "The slab's 5 methods with dispersion agree on the sign, and span 0.34 eV, or 45% of r²SCAN+rVV10's value."}, {"quantity": "barrier, from the bound precursor to the saddle", "eV": {"r²SCAN+rVV10": 0.6, "HSE06-D3(BJ)": 0.8, "optB88-vdW": 0.67, "rev-vdW-DF2": 0.64, "ωB97M-V": 0.6}, "agreement": "The slab's 5 methods with dispersion span 0.20 eV, or 33% of r²SCAN+rVV10's value."}, {"quantity": "that top less the same reaction's on the clean face, each from its own reactants apart, in its own cell and at its own best site, which needn't be the same one", "eV": {"r²SCAN+rVV10": -0.02, "HSE06-D3(BJ)": 0.04, "optB88-vdW": -0.09, "rev-vdW-DF2": -0.04, "ωB97M-V": -0.13}, "agreement": "The slab's 5 methods with dispersion disagree on the sign, and span 0.17 eV."}, {"quantity": "reaction energy with all the products on the surface, from the layer and the gas apart", "eV": {"r²SCAN+rVV10": -1.04, "HSE06-D3(BJ)": -1.01, "optB88-vdW": -1.08, "rev-vdW-DF2": -0.79, "ωB97M-V": -1.19}, "agreement": "The slab's 5 methods with dispersion agree on the sign, and span 0.40 eV, or 38% of r²SCAN+rVV10's value."}, {"quantity": "reaction energy with its last product in the gas, from the layer and the gas apart", "eV": {"r²SCAN+rVV10": -0.59, "HSE06-D3(BJ)": -0.67, "optB88-vdW": -0.65, "rev-vdW-DF2": -0.44, "ωB97M-V": -0.77}, "agreement": "The slab's 5 methods with dispersion agree on the sign, and span 0.33 eV, or 56% of r²SCAN+rVV10's value."}], "states": [{"state": "the reaction's top", "energy_eV": -0.75, "lengths_Å": {"H98–Cl146": 1.39, "Hf144–O97": 2.06, "O97–H98": 1.49, "Hf144–Cl146": 2.83}, "height_of_its_Hf_above_the_undisturbed_layer's_highest_heavy_atom_Å": -2.5, "bonded_neighbours_Å": {"O97": "Si74 1.62, Hf144 2.06", "H98": "Cl146 1.39", "Hf144": "O97 2.06, O118 2.26, Cl145 2.34, Cl147 2.36, Cl148 2.36, Cl146 2.83", "Cl146": "H98 1.39, Hf144 2.83"}, "bader_charges_e": {"O97": -1.49, "H98": 0.46, "Hf144": 2.56, "Cl146": -0.49}, "gap_eV": {"r²SCAN+rVV10": 4.1, "HSE06-D3(BJ)": 4.9}, "dipole_e_Å": -0.4}, {"state": "the products on the surface", "energy_eV": -1.04, "lengths_Å": {"H98–Cl146": 1.33, "Hf144–O97": 1.97, "O97–H98": 2.57, "Hf144–Cl146": 2.89}, "height_of_its_Hf_above_the_undisturbed_layer's_highest_heavy_atom_Å": -2.6, "bonded_neighbours_Å": {"O97": "Si74 1.59, Hf144 1.97", "H98": "Cl146 1.33", "Hf144": "O97 1.97, O118 2.28, Cl145 2.35, Cl147 2.37, Cl148 2.39, Cl146 2.89", "Cl146": "H98 1.33, Hf144 2.89"}, "bader_charges_e": {"O97": -1.51, "H98": 0.42, "Hf144": 2.57, "Cl146": -0.42}, "gap_eV": {"r²SCAN+rVV10": 4.33, "HSE06-D3(BJ)": 5.13}, "dipole_e_Å": -0.52}, {"state": "the surface without what leaves", "energy_eV": -0.59, "lengths_Å": {"Hf144–O97": 1.91}, "height_of_its_Hf_above_the_undisturbed_layer's_highest_heavy_atom_Å": -2.6, "bonded_neighbours_Å": {"O97": "Si74 1.61, Hf144 1.91", "Hf144": "O97 1.91, O118 2.29, Cl148 2.35, Cl147 2.37, Cl145 2.37"}, "bader_charges_e": {"O97": -1.47, "Hf144": 2.55}, "gap_eV": {"r²SCAN+rVV10": 4.32, "HSE06-D3(BJ)": 5.11}, "dipole_e_Å": -0.26}], "positions_Å": {"the reaction's top": "Si74 7.34 1.98 14.83; O97 7.02 2.88 16.13; H98 5.80 2.26 16.73; O118 5.94 5.12 17.59; Hf144 7.43 3.48 18.06; Cl145 9.16 5.06 17.99; Cl146 5.04 1.98 17.86; Cl147 8.79 1.57 18.34; Cl148 6.83 3.64 20.34"}, "notes_on_the_results": {"doubts": ["The search met a form of the layer that lies 0.41 eV below the one that it was given, and its energies count from that."]}}, {"sort": "an attack across the Si–O bond that anchors the inhibitor", "equation": "O–[C₈H₁₁O₂Si]* + HfCl₄ → O–HfCl₃* + [C₈H₁₁O₂Si]Cl"}], "rates": {"celsius": [150, 250, 350], "gas_pressure_Pa": 10, "log10_collisions_with_a_site_per_second": [4.2, 4.1, 4.1], "the_whole_molecule": {"vibrations": "estimated", "entropy_of_adsorption_J_per_mol_K_at_250_C_and_1_bar": -186, "desorption": {"log10_prefactor_per_second_at_250_C": 17.6, "arrhenius_activation_energy_eV_at_250_C": {"r²SCAN+rVV10": 1.34, "rev-vdW-DF2": 1.14, "optB88-vdW": 1.45, "HSE06-D3(BJ)": 1.49, "ωB97M-V": 1.44}, "log10_rate_constant_per_second": {"r²SCAN+rVV10": [1.6, 4.7, 6.7], "rev-vdW-DF2": [4.0, 6.6, 8.4], "optB88-vdW": [0.3, 3.6, 5.8], "HSE06-D3(BJ)": [-0.2, 3.2, 5.5], "ωB97M-V": [0.4, 3.7, 5.9], "spread": [4.2, 3.4, 2.9]}}, "log10_share_of_sites_taken_if_it_did_not_react": {"r²SCAN+rVV10": [0.0, -0.7, -2.6], "rev-vdW-DF2": [-0.2, -2.5, -4.3], "optB88-vdW": [0.0, -0.1, -1.8], "HSE06-D3(BJ)": [0.0, -0.1, -1.4], "ωB97M-V": [0.0, -0.1, -1.8], "spread": [0.2, 2.4, 2.9]}}, "reactions": [{"equation": "O–H* + HfCl₄ → O–HfCl₃* + HCl", "vibrations": "calculated and from the clean face and estimated", "over_its_transition_state_from_the_bound_molecule": {"log10_prefactor_per_second_at_250_C": 13.1, "arrhenius_activation_energy_eV_at_250_C": {"r²SCAN+rVV10": 0.59, "rev-vdW-DF2": 0.63, "optB88-vdW": 0.67, "HSE06-D3(BJ)": 0.8, "ωB97M-V": 0.6}, "log10_rate_constant_per_second": {"r²SCAN+rVV10": [6.1, 7.5, 8.4], "rev-vdW-DF2": [5.6, 7.1, 8.0], "optB88-vdW": [5.2, 6.7, 7.7], "HSE06-D3(BJ)": [3.6, 5.4, 6.7], "ωB97M-V": [6.0, 7.4, 8.3], "spread": [2.5, 2.1, 1.7]}}, "log10_reverse_rate_constant_per_second": {"r²SCAN+rVV10": [10.0, 10.6, 10.9], "rev-vdW-DF2": [10.1, 10.6, 11.0], "optB88-vdW": [9.9, 10.5, 10.9], "HSE06-D3(BJ)": [9.6, 10.2, 10.7], "ωB97M-V": [9.3, 10.0, 10.5], "spread": [0.8, 0.6, 0.5]}, "desorption_of_its_by_product": {"log10_prefactor_per_second_at_250_C": 15.6, "arrhenius_activation_energy_eV_at_250_C": {"r²SCAN+rVV10": 0.37, "optB88-vdW": 0.35, "ωB97M-V": 0.34}, "log10_rate_constant_per_second": {"r²SCAN+rVV10": [11.1, 12.0, 12.6], "rev-vdW-DF2": [12.4, "at once", "at once"], "optB88-vdW": [11.5, 12.3, 12.8], "HSE06-D3(BJ)": [12.4, "at once", "at once"], "ωB97M-V": [11.5, 12.3, 12.8], "spread": [1.3, null, null]}}, "log10_chance_that_a_colliding_molecule_reacts_before_it_leaves": {"r²SCAN+rVV10": [0.0, 0.0, 0.0], "rev-vdW-DF2": [0.0, -0.1, -0.5], "optB88-vdW": [0.0, 0.0, 0.0], "HSE06-D3(BJ)": [0.0, 0.0, 0.0], "ωB97M-V": [0.0, 0.0, 0.0], "spread": [0.0, 0.1, 0.5]}, "log10_rate_per_site_per_second_if_it_were_the_only_reaction": {"r²SCAN+rVV10": [4.2, 4.1, 4.1], "rev-vdW-DF2": [4.1, 4.0, 3.6], "optB88-vdW": [4.1, 4.1, 4.1], "HSE06-D3(BJ)": [3.5, 4.1, 4.0], "ωB97M-V": [4.1, 4.1, 4.1], "spread": [0.7, 0.1, 0.5]}}, {"equation": "O–[C₈H₁₁O₂Si]* + HfCl₄ → O–HfCl₃* + [C₈H₁₁O₂Si]Cl, where the inhibitor's group is in square brackets", "vibrations": "estimated", "over_its_transition_state_from_the_bound_molecule": {"log10_prefactor_per_second_at_250_C": 13.1, "log10_rate_constant_per_second": {"r²SCAN+rVV10": [-15.2, -9.8, -6.1], "rev-vdW-DF2": [-13.6, -8.5, -5.0], "optB88-vdW": [-14.9, -9.5, -5.9], "HSE06-D3(BJ)": [-16.5, -10.9, -7.0], "ωB97M-V": [-15.3, -9.9, -6.2], "spread": [2.9, 2.4, 2.0]}}, "log10_rate_per_site_per_second_if_it_were_the_only_reaction": {"r²SCAN+rVV10": [-15.2, -10.5, -8.8], "rev-vdW-DF2": [-13.8, -11.0, -9.3], "optB88-vdW": [-14.9, -9.7, -7.7], "HSE06-D3(BJ)": [-16.5, -10.9, -8.5], "ωB97M-V": [-15.3, -10.0, -8.0], "spread": [2.7, 1.3, 1.6]}}]}}, "run_times": ["annealing of the layer with the learned potential PET-MAD and D3(BJ), 2 runs (143 to 164 atoms): 942 to 1,254 s each on 16 vCPUs (AMD EPYC).", "search for the precursor's poses on the layer with the learned potential PET-MAD and D3(BJ), 2 runs (148 to 169 atoms): 1,453 to 1,474 s each on 16 vCPUs (AMD EPYC).", "search for the precursor's reaction in the layer with the learned potential PET-MAD and D3(BJ), 4 runs (148 to 169 atoms): 2,226 to 3,297 s each on 16 vCPUs (AMD EPYC, Intel Xeon).", "r²SCAN+rVV10 relaxation of a molecule in the DFT code, with the learned potential PET-MAD choosing the steps, 3 runs (2 to 23 atoms): 15 to 59 s each on 8 vCPUs (AMD EPYC).", "r²SCAN+rVV10 single point of a molecule in the DFT code, with a search for lower electronic states, 3 runs (2 to 23 atoms): 16 to 241 s each on 8 vCPUs (AMD EPYC, Intel Xeon).", "r²SCAN+rVV10 relaxation, with the learned potential PET-MAD choosing the steps, 20 runs (125 to 169 atoms): 46 to 221 s each on 16 vCPUs (AMD EPYC, Intel Xeon).", "anneals by molecular dynamics, and relaxations with a learned potential, and not DFT, 6 runs (148 to 169 atoms): 172 to 235 s each on one shared H100.", "r²SCAN+rVV10 single point, with a search for lower electronic states, 17 runs (125 to 169 atoms): 77 to 397 s each on 16 vCPUs (AMD EPYC, Intel Xeon).", "r²SCAN+rVV10 search for a saddle in the DFT code, with the learned potential PET-MAD choosing the steps, 6 runs (148 to 169 atoms): 73 to 223 s each on 16 vCPUs (AMD EPYC, Intel Xeon).", "rev-vdW-DF2 single point, with a search for lower electronic states, 3 runs (143 to 164 atoms): 98 to 137 s each on 16 vCPUs (Intel Xeon).", "optB88-vdW single point, with a search for lower electronic states, 3 runs (143 to 164 atoms): 72 to 166 s each on 16 vCPUs (AMD EPYC, Intel Xeon).", "HSE06-D3(BJ) single point, with a search for lower electronic states, 3 runs (143 to 164 atoms): 291 to 294 s each on 16 vCPUs (AMD EPYC, Intel Xeon).", "ωB97M-V single point, with a search for lower electronic states, 3 runs (143 to 164 atoms): 648 to 984 s each on 16 vCPUs (AMD EPYC, Intel Xeon).", "rev-vdW-DF2 single point of a molecule in the DFT code, with a search for lower electronic states, 3 runs (2 to 23 atoms): 15 to 51 s each on 8 vCPUs (AMD EPYC).", "optB88-vdW single point of a molecule in the DFT code, with a search for lower electronic states, 3 runs (2 to 23 atoms): 11 to 38 s each on 8 vCPUs (AMD EPYC).", "HSE06-D3(BJ) single point of a molecule in the DFT code, with a search for lower electronic states, 2 runs (2 to 5 atoms): 14 to 31 s each on 8 vCPUs (AMD EPYC).", "ωB97M-V single point of a molecule in the DFT code, with a search for lower electronic states, 2 runs (2 to 5 atoms): 35 to 54 s each on 8 vCPUs (AMD EPYC).", "HSE06-D3(BJ) single point of a molecule in the DFT code, with a search for lower electronic states, 2 runs (23 atoms): 78 to 127 s each on 16 vCPUs (AMD EPYC, Intel Xeon).", "ωB97M-V single point of a molecule in the DFT code, with a search for lower electronic states, 2 runs (23 atoms): 131 to 238 s each on 16 vCPUs (Intel Xeon).", "rev-vdW-DF2 single points on 7 structures in the DFT code, with a search for lower electronic states, 2 runs (148 to 169 atoms): 283 to 337 s each on 16 vCPUs (AMD EPYC).", "optB88-vdW single points on 7 structures in the DFT code, with a search for lower electronic states, 2 runs (148 to 169 atoms): 341 to 457 s each on 16 vCPUs (AMD EPYC, Intel Xeon).", "HSE06-D3(BJ) single points on 7 structures in the DFT code, with a search for lower electronic states, 2 runs (148 to 169 atoms): 1,991 to 2,696 s each on 16 vCPUs (AMD EPYC, Intel Xeon).", "ωB97M-V single points on 7 structures in the DFT code, with a search for lower electronic states, 2 runs (148 to 169 atoms): 6,301 to 12,022 s each on 16 vCPUs (AMD EPYC, Intel Xeon).", "r²SCAN+rVV10 force constants by finite differences in the DFT code, 4 runs (143 to 169 atoms): 438 to 882 s each on 16 vCPUs (AMD EPYC, Intel Xeon).", "r²SCAN+rVV10 force constants by finite differences in the DFT code (5 atoms): 127 s on 8 vCPUs (AMD EPYC).", "r²SCAN+rVV10 relaxation of a molecule in the DFT code, with the learned potential PET-MAD choosing the steps (23 atoms): 37 s on 16 vCPUs (AMD EPYC).", "r²SCAN+rVV10 single point of a molecule in the DFT code, with a search for lower electronic states (23 atoms): 53 s on 16 vCPUs (AMD EPYC).", "rev-vdW-DF2 single point of a molecule in the DFT code, with a search for lower electronic states (23 atoms): 39 s on 16 vCPUs (Intel Xeon).", "optB88-vdW single point of a molecule in the DFT code, with a search for lower electronic states (23 atoms): 76 s on 16 vCPUs (Intel Xeon)."]}